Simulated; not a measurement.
{"material": "LaIr₅ on SiGe(110)", "family": "metallic compounds on silicon and germanium", "design": {"semiconductor": "SiGe", "face": "(110)", "contact": "LaIr5"}, "name": "LaIr₅ on SiGe(110)", "semiconductor": "SiGe", "semiconductor_face": "(110)", "contact": "LaIr5", "contact_structure": "relaxed from COD 1523280", "contact_space_group": "P6/mmm", "spin": "none, so any magnetic order is left out", "terminating_element": null, "segregated_element": null, "method": "Periodic cells of alternating semiconductor and contact, each with two interfaces and its own orientation of the contact, which takes the strain. The learned potential PET-MAD chose each cell's endings and arrangement. Our DFT code then relaxed all but the semiconductor's middle in r²SCAN (PAW, 480 eV). A barrier joins r²SCAN's Fermi level to the bulk's HSE06 band edges through the electrostatic potential in that middle, with spin–orbit coupling in the valence edge. It and the interface energy are means of the cell's two interfaces. The interface energy is against the bulk semiconductor and the strained contact, whose strain energy is the learned potential's, at the chemical potentials given, which are in the middle of any range that is left free, and against the pure element for any added atoms. That with no reservoir has each cell at the potentials that favour it least, of those that the two crystals allow. A relaxation has settled once its forces are under 0.12 eV/Å and the next step promises under 0.03 eV, or once they are under 0.35 eV/Å and two steps have gained under 0.03 eV.", "check_against_measurements": {"summary": "This method failed its comparison with measurements on such contacts. Against published barriers of 12 compound contacts on Si and Ge, half of them sputtered nitrides and most with one reading, it was 0.30 eV off (root mean square). The difference between two contacts was 0.36 eV off, which is worse than the 0.26 eV of predicting none, and had the right sign in only 7 of 18 pairs that differ by 0.2 eV or more. Three of the nitrides, including the worst miss, had an amorphous layer at the interface, which the calculation lacks, but it fails without them too. SiGe and interface energies are unchecked. So these values are this method's, and aren't known to be a real contact's.", "properties": {}}, "notes": ["every interface is clean and at 0 K; the search lets the outer 3 to 4 Å of each crystal mix, which for a reactive metal can take up most or all of the contact, as that may be only 11 Å thick", "the search is short and can miss the lowest arrangement, and the barriers have no image lowering or band bending", "the k-mesh is shifted to leave out the zone's centre, so states at a band's very edge aren't sampled; a negative barrier means that the Fermi level lies in the band, and its size is rough", "VASP supplied the band edges' small steps from the k-mesh to the true extrema, and the spin–orbit shift", "SiGe is an ordered crystal, which stands for the alloy with equal parts"], "caution": "Some of these results are doubtful; see the notes after them.", "electron_barrier_eV": 0.76, "hole_barrier_eV": 0.27, "hse06_band_gap_eV": 1.03, "interface_energy_J_per_m2": -1.04, "interface_energy_with_no_reservoir_J_per_m2": -0.93, "values_are": "means over the cells", "cells_without_a_result": 0, "barrier_standard_error_eV": 0.14, "barrier_standard_error_is": "from the 0.14 eV by which such a contact's cells usually scatter", "chemical_potentials_against_the_elements_eV": {"Si": 0.01, "Ge": 0.01, "La": -0.96, "Ir": -0.18}, "cells": [{"contact_face": "(10-10)", "contact_strains_percent": [0.2, -5.8], "area_angstrom2": 87.0, "formula": "Ge52Ir64La14Si53", "electron_barrier_eV": 0.76, "hole_barrier_eV": 0.27, "interface_energy_J_per_m2": -1.04, "depth_of_the_deepest_atom_whose_bonding_differs_from_the_bulks_angstrom": 3.8, "k_mesh": [4, 2, 1], "largest_force_eV_per_angstrom": 0.04, "relaxation_settled": true, "thickest_mixed_layer_angstrom": 4.4, "contact_atoms": 78, "contact_atoms_over_3.6_angstrom_from_the_semiconductors": 41, "structure_from_the_learned_potential": {"lattice_angstrom": [[3.921, 5.545, 0.0], [-11.762, 5.545, 0.0], [1.819, 0.911, 40.37]], "species": ["La", "La", "La", "Ir", "Ir", "La", "Ir", "Ir", "Si", "Ir", "Ir", "Si", "Si", "Ge", "Ir", "Si", "Ir", "Ir", "Ir", "Ge", "Ge", "Si", "Ir", "Ir", "Ge", "Ir", "Ir", "Si", "La", "Si", "Si", "Ge", "Ge", "Ir", "Ge", "Si", "Si", "Ge", "Ge", "Si", "Ge", "Si", "Ge", "Si", "Ge", "Si", "Si", "Si", "Si", "Ge", "Ge", "Ge", "Ge", "Si", "Si", "Si", "Si", "Ge", "Ge", "Ge", "Ge", "Si", "Si", "Si", "Si", "Ge", "Ge", "Ge", "Ge", "Si", "Si", "Si", "Si", "Ge", "Ge", "Ge", "Ge", "Si", "Si", "Si", "Si", "Ge", "Ge", "Ge", "Ge", "Si", "Si", "Si", "Si", "Ge", "Ge", "Ge", "Ge", "Si", "Si", "Si", "Si", "Ge", "Ge", "Ge", "Ge", "Si", "Si", "Ge", "Ge", "Ge", "Ge", "Si", "Si", "Ge", "Ge", "Ge", "Si", "Si", "Ge", "Si", "Si", "La", "Ge", "Ge", "Ir", "Ge", "Si", "Si", "Ir", "Ir", "Ir", "Ir", "Ir", "Ir", "Ge", "Si", "Si", "Ir", "Ir", "Ir", "La", "Ir", "La", "La", "Ir", "Ir", "La", "Ir", "Ir", "Ir", "Ir", "Ir", "Ir", "Ir", "Ir", "Ir", "Ir", "Ir", "Ir", "Ir", "Ir", "Ir", "Ir", "La", "La", "La", "La", "Ir", "Ir", "Ir", "Ir", "Ir", "Ir", "Ir", "Ir", "Ir", "Ir", "Ir", "Ir", "Ir", "Ir", "Ir", "Ir", "Ir", "Ir", "Ir", "Ir"], "cartesian_positions_angstrom": [[-8.503, 9.327, -15.879], [-7.525, 5.303, -15.59], [-2.563, 6.533, -15.788], [0.338, 5.282, -15.777], [-4.623, 3.714, -15.701], [-1.68, 2.722, -15.471], [-5.448, 7.904, -15.522], [-10.553, 6.6, -15.66], [-5.145, 6.33, -13.733], [-10.163, 4.516, -13.845], [-4.128, 1.78, -13.656], [-9.32, 6.702, -13.541], [1.308, 5.477, -13.706], [-4.269, 8.765, -13.436], [1.041, 3.042, -13.726], [-5.727, 3.63, -13.635], [-0.374, 0.733, -13.514], [-7.12, 7.434, -13.053], [-3.591, 4.696, -13.133], [-8.558, 9.456, -12.746], [-1.814, 2.431, -12.353], [-2.045, 6.434, -12.49], [-0.697, 4.575, -12.24], [-4.116, 7.219, -11.496], [-7.7, 6.237, -10.993], [2.021, 5.632, -11.213], [-5.324, 2.983, -11.35], [-3.876, 4.802, -10.786], [-6.295, 9.594, -10.715], [-7.268, 3.825, -10.466], [1.072, 3.45, -11.223], [-9.998, 7.126, -9.868], [-3.176, 1.937, -10.072], [-2.072, 4.278, -9.4], [-5.575, 6.474, -9.525], [-0.501, 0.542, -9.422], [-5.797, 2.765, -7.746], [-1.769, 6.726, -9.553], [-4.135, 4.558, -8.042], [-1.515, 2.283, -8.098], [-7.822, 4.013, -7.973], [-9.812, 8.381, -7.85], [-7.844, 9.745, -7.826], [-5.879, 8.226, -7.82], [0.003, 4.231, -7.937], [-7.856, 5.498, -5.989], [-3.919, 5.592, -5.879], [0.005, 0.007, -5.85], [0.0, 5.509, -5.9], [-5.916, 6.912, -5.834], [-1.922, 6.92, -5.822], [-9.796, 6.942, -5.906], [-1.975, 1.376, -5.898], [-5.881, 8.317, -3.921], [-5.881, 2.772, -3.921], [1.96, 2.772, -3.921], [-1.96, 2.772, -3.921], [-7.841, 4.158, -3.921], [-3.921, 4.158, -3.921], [-7.841, 9.703, -3.921], [0.0, 4.158, -3.921], [-7.841, 5.545, -1.96], [-3.921, 5.545, -1.96], [0.0, 0.0, -1.96], [0.0, 5.545, -1.96], [-5.881, 6.931, -1.96], [-1.96, 6.931, -1.96], [-9.802, 6.931, -1.96], [-1.96, 1.386, -1.96], [-5.881, 8.317, 0.0], [-5.881, 2.772, 0.0], [1.96, 2.772, 0.0], [-1.96, 2.772, 0.0], [-7.841, 4.158, 0.0], [-3.921, 4.158, 0.0], [-7.841, 9.703, 0.0], [0.0, 4.158, 0.0], [-7.841, 5.545, 1.96], [-3.921, 5.545, 1.96], [0.0, 0.0, 1.96], [0.0, 5.545, 1.96], [-5.881, 6.931, 1.96], [-1.96, 6.931, 1.96], [-9.802, 6.931, 1.96], [-1.96, 1.386, 1.96], [-5.881, 8.317, 3.921], [-5.881, 2.772, 3.921], [1.96, 2.772, 3.921], [-1.96, 2.772, 3.921], [-7.841, 4.158, 3.921], [-3.921, 4.158, 3.921], [-7.841, 9.703, 3.921], [0.0, 4.158, 3.921], [-7.83, 5.516, 5.944], [-3.934, 5.453, 5.97], [0.022, 0.065, 5.81], [-0.03, 5.519, 5.942], [-5.872, 6.909, 5.88], [-1.996, 6.895, 5.929], [-9.764, 6.965, 5.814], [-1.978, 1.376, 5.866], [2.022, 2.949, 7.67], [-5.875, 8.39, 7.78], [-7.774, 4.099, 7.945], [-3.927, 3.961, 7.943], [-0.057, 4.172, 7.972], [-7.713, 10.042, 7.884], [-2.002, 8.175, 7.985], [-1.908, 2.628, 7.916], [-9.767, 6.387, 8.832], [-5.829, 6.739, 9.471], [-1.359, 0.954, 9.631], [-7.817, 5.511, 9.951], [-4.023, 5.233, 10.002], [-2.31, 6.918, 10.08], [-0.445, 5.442, 10.118], [0.722, 1.603, 10.618], [-8.234, 8.6, 10.445], [-2.33, 3.054, 11.045], [-10.174, 4.914, 11.773], [1.238, 6.078, 11.662], [0.736, 3.673, 11.842], [-5.52, 6.457, 11.885], [-0.542, 7.513, 12.324], [-7.837, 5.717, 12.316], [-4.065, 4.49, 12.27], [-1.316, 4.802, 12.396], [-10.223, 7.111, 12.885], [-5.181, 8.549, 12.861], [-2.795, 6.996, 12.78], [-6.427, 3.838, 12.855], [-0.699, 0.911, 13.139], [-7.415, 7.905, 13.246], [2.698, 4.1, 13.33], [-2.475, 2.561, 13.662], [-2.754, 4.954, 14.83], [-6.522, 10.386, 15.178], [-3.683, 8.858, 15.071], [0.197, 3.659, 14.936], [-5.565, 6.056, 14.947], [-8.639, 7.595, 15.174], [2.24, 6.054, 15.234], [-0.902, 7.487, 15.352], [-3.48, 6.781, 16.732], [-7.883, 5.502, 16.683], [2.471, 4.003, 16.818], [-2.122, 2.783, 16.416], [-1.536, 5.225, 17.429], [-6.392, 3.552, 17.527], [-7.422, 7.992, 17.53], [-0.492, 0.928, 17.461], [0.938, 6.001, 17.606], [-3.921, 4.263, 17.457], [-5.004, 8.78, 17.45], [-9.771, 6.98, 17.591], [-0.8, 7.529, 18.637], [-5.66, 6.149, 18.049], [-6.732, 10.297, 18.591], [0.269, 3.406, 18.049], [-2.169, 2.748, 19.823], [-3.347, 6.83, 19.928], [-8.022, 5.415, 19.902], [2.529, 4.021, 19.932], [-0.336, 5.21, 19.885], [-5.14, 4.311, 19.871], [-6.153, 7.986, 19.899], [0.644, 1.524, 19.913], [-0.823, 7.554, 21.184], [-5.698, 6.126, 21.742], [-6.648, 10.287, 21.147], [0.181, 3.365, 21.767], [0.908, 5.981, 22.161], [-3.912, 4.246, 22.261], [-4.955, 8.72, 22.317], [-9.816, 7.016, 22.276], [-0.491, 0.729, 22.304], [-1.547, 5.273, 22.305], [-6.338, 3.542, 22.53], [-7.448, 8.032, 22.293], [-1.999, 2.731, 23.004], [-3.45, 6.746, 23.111], [-7.928, 5.504, 23.098], [2.368, 3.994, 23.068]]}, "structure_relaxed_in_r2scan": {"lattice_angstrom": [[3.921, 5.545, 0.0], [-11.762, 5.545, 0.0], [1.801, 0.901, 40.401]], "species": ["La", "La", "La", "Ir", "Ir", "La", "Ir", "Ir", "Si", "Ir", "Ir", "Si", "Si", "Ge", "Ir", "Si", "Ir", "Ir", "Ir", "Ge", "Ge", "Si", "Ir", "Ir", "Ge", "Ir", "Ir", "Si", "La", "Si", "Si", "Ge", "Ge", "Ir", "Ge", "Si", "Si", "Ge", "Ge", "Si", "Ge", "Si", "Ge", "Si", "Ge", "Si", "Si", "Si", "Si", "Ge", "Ge", "Ge", "Ge", "Si", "Si", "Si", "Si", "Ge", "Ge", "Ge", "Ge", "Si", "Si", "Si", "Si", "Ge", "Ge", "Ge", "Ge", "Si", "Si", "Si", "Si", "Ge", "Ge", "Ge", "Ge", "Si", "Si", "Si", "Si", "Ge", "Ge", "Ge", "Ge", "Si", "Si", "Si", "Si", "Ge", "Ge", "Ge", "Ge", "Si", "Si", "Si", "Si", "Ge", "Ge", "Ge", "Ge", "Si", "Si", "Ge", "Ge", "Ge", "Ge", "Si", "Si", "Ge", "Ge", "Ge", "Si", "Si", "Ge", "Si", "Si", "La", "Ge", "Ge", "Ir", "Ge", "Si", "Si", "Ir", "Ir", "Ir", "Ir", "Ir", "Ir", "Ge", "Si", "Si", "Ir", "Ir", "Ir", "La", "Ir", "La", "La", "Ir", "Ir", "La", "Ir", "Ir", "Ir", "Ir", "Ir", "Ir", "Ir", "Ir", "Ir", "Ir", "Ir", "Ir", "Ir", "Ir", "Ir", "Ir", "La", "La", "La", "La", "Ir", "Ir", "Ir", "Ir", "Ir", "Ir", "Ir", "Ir", "Ir", "Ir", "Ir", "Ir", "Ir", "Ir", "Ir", "Ir", "Ir", "Ir", "Ir", "Ir"], "cartesian_positions_angstrom": [[-8.427, 9.37, -15.883], [-7.487, 5.252, -15.594], [-2.536, 6.541, -15.824], [0.397, 5.309, -15.785], [-4.584, 3.734, -15.715], [-1.652, 2.747, -15.439], [-5.424, 7.88, -15.547], [-10.456, 6.607, -15.699], [-5.108, 6.267, -13.732], [-10.102, 4.575, -13.767], [-4.204, 1.78, -13.698], [-9.244, 6.753, -13.573], [1.343, 5.565, -13.684], [-4.286, 8.716, -13.416], [1.126, 3.072, -13.734], [-5.712, 3.679, -13.642], [-0.336, 0.807, -13.5], [-7.037, 7.455, -13.047], [-3.517, 4.642, -13.055], [-8.48, 9.519, -12.766], [-1.648, 2.53, -12.292], [-2.072, 6.434, -12.588], [-0.562, 4.696, -12.284], [-4.035, 7.223, -11.423], [-7.676, 6.276, -10.975], [2.075, 5.678, -11.18], [-5.3, 2.997, -11.388], [-3.922, 4.809, -10.726], [-6.264, 9.575, -10.717], [-7.203, 3.883, -10.443], [1.179, 3.496, -11.271], [-9.937, 7.148, -9.886], [-3.168, 1.953, -10.121], [-2.13, 4.24, -9.333], [-5.585, 6.495, -9.474], [-0.423, 0.561, -9.393], [-5.835, 2.706, -7.74], [-1.852, 6.725, -9.598], [-4.184, 4.52, -8.005], [-1.448, 2.284, -8.057], [-7.802, 4.026, -7.953], [-9.797, 8.396, -7.856], [-7.828, 9.757, -7.824], [-5.86, 8.26, -7.777], [0.004, 4.241, -7.926], [-7.855, 5.514, -5.97], [-3.925, 5.586, -5.864], [0.016, 0.012, -5.847], [-0.004, 5.501, -5.887], [-5.916, 6.913, -5.819], [-1.926, 6.903, -5.806], [-9.792, 6.961, -5.915], [-1.983, 1.367, -5.896], [-5.881, 8.317, -3.921], [-5.881, 2.772, -3.921], [1.96, 2.772, -3.921], [-1.96, 2.772, -3.921], [-7.841, 4.158, -3.921], [-3.921, 4.158, -3.921], [-7.841, 9.703, -3.921], [0.0, 4.158, -3.921], [-7.841, 5.545, -1.96], [-3.921, 5.545, -1.96], [0.0, 0.0, -1.96], [0.0, 5.545, -1.96], [-5.881, 6.931, -1.96], [-1.96, 6.931, -1.96], [-9.802, 6.931, -1.96], [-1.96, 1.386, -1.96], [-5.881, 8.317, 0.0], [-5.881, 2.772, 0.0], [1.96, 2.772, 0.0], [-1.96, 2.772, 0.0], [-7.841, 4.158, 0.0], [-3.921, 4.158, 0.0], [-7.841, 9.703, 0.0], [0.0, 4.158, 0.0], [-7.841, 5.545, 1.96], [-3.921, 5.545, 1.96], [0.0, 0.0, 1.96], [0.0, 5.545, 1.96], [-5.881, 6.931, 1.96], [-1.96, 6.931, 1.96], [-9.802, 6.931, 1.96], [-1.96, 1.386, 1.96], [-5.881, 8.317, 3.921], [-5.881, 2.772, 3.921], [1.96, 2.772, 3.921], [-1.96, 2.772, 3.921], [-7.841, 4.158, 3.921], [-3.921, 4.158, 3.921], [-7.841, 9.703, 3.921], [0.0, 4.158, 3.921], [-7.838, 5.535, 5.93], [-3.933, 5.449, 5.962], [0.015, 0.086, 5.776], [-0.025, 5.518, 5.942], [-5.871, 6.91, 5.871], [-1.994, 6.885, 5.918], [-9.772, 6.976, 5.821], [-1.986, 1.389, 5.866], [2.017, 2.965, 7.669], [-5.868, 8.397, 7.752], [-7.778, 4.12, 7.919], [-3.921, 3.944, 7.919], [-0.054, 4.199, 8.004], [-7.729, 10.044, 7.831], [-2.017, 8.176, 7.96], [-1.886, 2.618, 7.926], [-9.791, 6.381, 8.855], [-5.828, 6.738, 9.446], [-1.356, 0.864, 9.596], [-7.816, 5.49, 9.947], [-4.049, 5.223, 9.953], [-2.362, 6.919, 10.063], [-0.503, 5.45, 10.144], [0.682, 1.598, 10.64], [-8.228, 8.562, 10.405], [-2.35, 3.012, 11.012], [-10.151, 4.846, 11.768], [1.2, 6.094, 11.666], [0.771, 3.648, 11.812], [-5.525, 6.42, 11.858], [-0.532, 7.567, 12.293], [-7.828, 5.704, 12.305], [-4.086, 4.492, 12.252], [-1.313, 4.707, 12.384], [-10.237, 7.032, 12.889], [-5.131, 8.489, 12.831], [-2.74, 6.938, 12.777], [-6.471, 3.794, 12.886], [-0.715, 0.857, 13.123], [-7.389, 7.878, 13.223], [2.731, 4.054, 13.244], [-2.482, 2.56, 13.692], [-2.67, 4.959, 14.871], [-6.474, 10.318, 15.202], [-3.652, 8.824, 15.109], [0.24, 3.581, 14.952], [-5.54, 6.043, 14.962], [-8.603, 7.546, 15.149], [2.28, 6.048, 15.229], [-0.867, 7.442, 15.348], [-3.428, 6.744, 16.801], [-7.858, 5.494, 16.705], [2.51, 3.989, 16.787], [-2.142, 2.753, 16.397], [-1.466, 5.15, 17.351], [-6.311, 3.564, 17.414], [-7.386, 7.987, 17.498], [-0.48, 0.944, 17.449], [0.977, 5.935, 17.646], [-3.861, 4.273, 17.571], [-4.923, 8.718, 17.557], [-9.752, 6.985, 17.604], [-0.807, 7.485, 18.62], [-5.64, 6.151, 18.036], [-6.709, 10.293, 18.63], [0.348, 3.398, 18.071], [-2.116, 2.709, 19.837], [-3.318, 6.767, 19.953], [-7.982, 5.448, 19.907], [2.559, 3.981, 19.961], [-0.299, 5.225, 19.905], [-5.115, 4.256, 19.894], [-6.097, 8.038, 19.921], [0.695, 1.484, 19.932], [-0.778, 7.534, 21.16], [-5.693, 6.117, 21.768], [-6.638, 10.279, 21.173], [0.215, 3.365, 21.817], [0.925, 5.947, 22.246], [-3.915, 4.246, 22.289], [-4.916, 8.692, 22.299], [-9.777, 7.046, 22.253], [-0.478, 0.75, 22.32], [-1.538, 5.25, 22.313], [-6.331, 3.549, 22.505], [-7.397, 7.988, 22.383], [-1.977, 2.745, 23.006], [-3.427, 6.739, 23.092], [-7.926, 5.471, 23.129], [2.407, 3.982, 23.114]]}}], "notes_on_the_results": {"notes": ["in its cell the two crystals have mixed, so the interface isn't abrupt: the barrier there is that of the mixed layer found, and not of the contact's own crystal and face, and the interface energy includes the heat of that reaction, as far as this thin cell and short search let it go", "the search could add or remove atoms at the chemical potentials given, as if from a reservoir, and the interface energy includes what that gained; had the two crystals been their only source, with pure elements left over, the same cells would give −0.93 J/m², or less if those elements reacted in turn"]}, "run_times": ["structure search with the learned potential PET-MAD (183 atoms): 1,158 s on 16 vCPUs (AMD EPYC).", "r²SCAN relaxation in our DFT code (183 atoms): 1,074 s on 16 vCPUs (Intel Xeon).", "r²SCAN single point in our DFT code (183 atoms): 1,693 s on 16 vCPUs (Intel Xeon)."]}